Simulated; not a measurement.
{"formula": "Ti5CN4", "space_group": "R-3m", "property": "Bader charges", "method": {"name": "r²SCAN, with Bader's analysis of the density", "program": "our DFT code", "known_error": "In our tests on over 100 crystals, our DFT code's and VASP's mean charges of an element differed by 0.01 e in the median, and by about 0.3 e at most, in perchlorates, where our DFT code's match a calculation with all the electrons."}, "notes": ["Sites are numbered by element in the order of the structure's list, and are given only where an element's atoms differ by 0.05 e or more.", "A Bader charge is not an oxidation state: in a salt it's usually smaller, and in an alloy it also counts how the atoms share the space.", "Our own script averages the atoms' charges, and gives any maximum of the density on a bond between two like atoms of a non-metal or metalloid to those atoms.", "Electrons between the atoms, as in an electride, count as an atom's unless the density has a maximum there."], "structure": {"cell": {"a": 3.007, "c": 36.798}, "sites": [["Ti", "3a", 0, 0, 0], ["Ti", "6c", 0, 0, 0.1998], ["Ti", "6c", 0, 0, 0.3994], ["C", "3b", 0, 0, 0.5], ["N", "6c", 0, 0, 0.0988], ["N", "6c", 0, 0, 0.3001]], "relaxed_in": "r²SCAN", "starting_structure": "a calculated one from the Materials Project"}, "values": {"mean_charges_e": {"Ti": 1.84, "C": -1.91, "N": -1.82}, "charges_of_unlike_sites_e": {"Ti1": 1.82, "Ti2": 1.81, "Ti3": 1.86}, "mean_basin_volumes_Å3": {"Ti": 7.7, "C": 12.1, "N": 11.4}}, "ground_state": {"method": "r²SCAN", "program": "our DFT code", "energy_above_hull_meV_per_atom": 11, "magnetic_order": "none"}, "run_times": {"this_property": ["Our DFT code, r²SCAN single point with Bader charges (10 atoms, 1,024 k-points): 19 s on 4 vCPUs (AMD EPYC)."]}}